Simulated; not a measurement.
{"material": "amorphous Sb₉Se₉₁", "nominal_atomic_percent": {"Sb": 9.0, "Se": 91.0}, "how_its_cells_were_made": "A learned potential (a NEP) cooled 6 melts of about 100 atoms (starting temperature 1200 K) at 0.7 K/ps, under 0.3 GPa, and another, PET-MAD, annealed them. VASP, in r²SCAN+rVV10 without spin, then relaxed each glass's atoms and volume at 0 K. The melts were cooled under a load, which was chosen to bring six trial glasses near their measured densities. So fast a quench leaves more disorder than a real glass has, and the composition may really crystallise or unmix.", "cell": "Number 5 of 6. One cell's values scatter about the glass's.", "atoms_in_the_cell": {"Sb": 10, "Se": 93}, "structure": {"method": "A learned potential's quench, last relaxed in r²SCAN+rVV10 by our DFT code.", "cubic_cell_side_angstrom": 14.724, "positions_angstrom": {"Sb": [[11.58, 2.13, 12.88], [5.73, 10.97, 14.54], [1.56, 1.43, 13.16], [4.1, 9.37, 11.32], [2.49, 13.51, 10.15], [13.89, 0.69, 1.41], [3.61, 2.22, 4.61], [5.28, 12.39, 3.6], [10.77, 0.89, 7.9], [4.94, 5.7, 10.69]], "Se": [[6.01, 13.25, 7.33], [11.47, 6.91, 8.77], [9.93, 14.11, 4.24], [0.65, 5.17, 11.66], [13.17, 13.14, 2.43], [11.55, 8.95, 7.75], [8.25, 1.52, 7.79], [11.29, 14.27, 10.1], [13.44, 5.59, 8.04], [14.67, 7.11, 6.87], [1.78, 0.36, 1.84], [5.12, 2.23, 12.01], [1.12, 3.26, 7.45], [8.35, 10.06, 11.31], [6.47, 8.52, 14.53], [3.38, 9.91, 0.5], [5.63, 3.3, 3.14], [7.49, 8.9, 3.69], [6.09, 7.98, 10.3], [8.95, 4.87, 6.26], [8.36, 0.38, 11.63], [6.27, 0.42, 10.72], [13.19, 12.06, 7.44], [4.91, 11.57, 6.02], [5.42, 11.49, 11.96], [0.2, 12.43, 10.92], [3.65, 10.74, 9.12], [12.09, 9.63, 1.16], [8.89, 3.54, 2.39], [0.66, 10.03, 3.11], [0.51, 1.23, 4.45], [7.44, 11.06, 2.75], [1.84, 9.41, 8.25], [10.03, 8.51, 11.2], [3.71, 4.85, 13.71], [7.27, 8.5, 7.48], [2.38, 12.57, 13.97], [11.29, 3.15, 9.26], [2.11, 6.43, 13.07], [5.31, 1.69, 1.45], [5.05, 1.6, 6.74], [2.91, 4.89, 2.65], [2.84, 9.56, 4.05], [12.62, 9.81, 13.67], [10.57, 6.78, 2.96], [3.7, 8.33, 2.27], [1.72, 7.6, 9.71], [7.31, 5.64, 4.78], [13.01, 4.19, 4.86], [6.88, 3.1, 13.18], [13.09, 3.76, 14.28], [0.76, 12.12, 6.75], [8.34, 3.97, 11.44], [0.87, 6.07, 2.72], [9.77, 7.4, 13.4], [13.43, 0.2, 9.42], [5.29, 8.2, 6.43], [13.76, 9.71, 4.74], [10.93, 2.43, 2.11], [12.4, 7.27, 1.62], [8.66, 13.34, 13.25], [6.61, 14.49, 4.29], [10.65, 0.91, 0.32], [6.34, 4.23, 9.07], [2.07, 12.8, 1.61], [2.33, 4.23, 5.73], [9.03, 5.71, 1.5], [9.77, 12.41, 7.48], [13.38, 7.4, 4.84], [14.05, 4.27, 2.81], [9.39, 11.98, 5.2], [2.99, 5.76, 8.93], [4.46, 2.76, 8.67], [8.83, 8.97, 5.57], [12.83, 10.51, 9.14], [1.66, 14.06, 7.68], [2.63, 3.62, 0.69], [0.75, 10.2, 11.61], [14.22, 14.63, 13.62], [13.32, 5.48, 12.69], [14.04, 2.26, 6.11], [12.27, 14.12, 4.37], [9.87, 11.79, 12.06], [10.01, 4.22, 13.07], [5.27, 5.85, 5.88], [7.11, 0.26, 2.03], [13.5, 2.58, 9.93], [1.71, 1.34, 10.59], [3.61, 14.46, 13.45], [0.32, 9.99, 13.87], [8.92, 2.55, 5.76], [7.64, 12.14, 8.55], [8.82, 8.96, 0.05]]}}, "density": {"method": "The volume that VASP's r²SCAN+rVV10 gave after the learned potential's quench.", "known_error": "It was about 4% under the measured density in 32 chalcogenide glasses and films.", "g_per_cm3": 4.45}, "thermal_conductivity": {"method": "Calculated by the harmonic theory of Allen and Feldman, in r²SCAN+rVV10 without spin, by our plane-wave PAW DFT code. That relaxed the cell's atoms again at its volume, to 0.003 eV/Å, and found its force constants by perturbation theory, at 300 eV and Γ. They were interpolated to 4×4×4 wavevectors, with the long-ranged forces of the Born charges. A mode's diffusivity sums its couplings to the others by the heat flux, and we gave that sum's delta function a Gaussian's standard deviation of 0.32 meV, which is four spacings of the lower half of the modes. The modes have Bose–Einstein statistics, and the structure is frozen at every temperature. Anharmonicity, the long free paths of sound waves, any electrons' heat and a film's interfaces are left out.", "known_error": "It usually reads low, and it failed its check on changes. For about 35 chalcogenide glasses and films at room temperature, it gave a median of about 0.75 of the measured value, and 0.6 to 1.15 for eight in ten. Most bulk selenides read about 0.7, as did Ge₂Sb₂Te₅, the best-measured film, while one laboratory's films and two Te-rich glasses mostly read high. It followed the changes among bulk Ge–Ga–Se glasses, but among like tellurides it did worse than assuming none. Other temperatures are unchecked, and many such glasses soften or crystallise below 600 K.", "cautions": ["Some of these results are doubtful; see the notes after them."], "at_300_k_w_per_m_k": 0.123, "along_x_y_and_z_at_300_k_w_per_m_k": [0.122, 0.137, 0.112], "by_temperature_w_per_m_k": {"100 K": 0.116, "150 K": 0.12, "200 K": 0.122, "250 K": 0.123, "300 K": 0.123, "400 K": 0.124, "500 K": 0.124, "600 K": 0.124}, "notes_on_the_results": {"cautions": ["In this cell, some interpolated modes away from Γ are imaginary, and are left out."]}}, "run_times": ["r²SCAN+rVV10 relaxation, perturbation theory with a field and Allen–Feldman sums in our DFT code (103 atoms): 3,067 s on 16 vCPUs (AMD EPYC)."]}